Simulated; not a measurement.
{"formula": "CeCuPb", "space_group": "P6_3/mmc", "property": "electric field gradients and quadrupole couplings", "method": {"name": "r²SCAN", "program": "dft", "known_error": "In our tests on 74 crystals, none a known magnet or with a U, 83 quadrupole couplings lay typically 10% from the measured ones, but small ones can be far off, and in four salts with nearly degenerate d orbitals Fe's Mössbauer splittings were mostly 1.6 to 3 times too large."}, "notes": ["The gradients are for atoms at rest. Vzz is the tensor's principal value of largest size. A coupling is the size of eQVzz/h, for the isotope's tabulated quadrupole moment Q (Stone, IAEA, INDC(NDS)-0833, 2021).", "Spin–orbit coupling is left out, which can move the gradients at and beside Ce and Pb. In our tests it moved some heavy elements' by next to nothing, and Bi's in Bi₂Se₃ by over half.", "The gradients are those of the magnetic state, whose order, uneven filling of the orbitals or slight distortion can give a site a gradient or an asymmetry that the structure's symmetry forbids. Where it makes a site's atoms differ, the largest is given. An NQR line leaves out the hyperfine field of that order, which would split it.", "The remaining notes are on the crystal's structure and ground state.", "r²SCAN leaves the 4f electron of trivalent Ce at the Fermi level, which can make an insulator a metal. A partly filled 4f shell has several states in r²SCAN, and a calculation can end in one that is up to 0.1 eV per atom above the lowest.", "r²SCAN can give a metal moments that are too large, or that the real one lacks, and can choose the wrong order."], "caution": "Some of these results are doubtful; see the notes after them.", "structure": {"cell": {"a": 4.617, "c": 8.194}, "sites": [["Ce", "2a", 0, 0, 0], ["Cu", "2c", "1/3", "2/3", 0.25], ["Pb", "2d", "1/3", "2/3", 0.75]], "relaxed_in": "r²SCAN", "starting_structure": "a calculated one from the Open Quantum Materials Database"}, "values": {"sites": {"Ce": {"Vzz_1e21_V_per_m2": null}, "Cu": {"Vzz_1e21_V_per_m2": 5.09, "asymmetry": 0.0, "Vzz_axis": "along c", "isotope": "63Cu", "quadrupole_coupling_size_MHz": 27.1, "highest_NQR_line_MHz": 13.5}, "Pb": {"Vzz_1e21_V_per_m2": null}}}, "ground_state": {"method": "r²SCAN", "program": "dft", "energy_above_hull_meV_per_atom": 45, "magnetic_order": "antiferromagnetic", "kind_of_order_is_decided_in_this_method": false}, "notes_on_the_results": {"notes": ["In 10²¹ V/m², Vzz comes out as −1.59 (asymmetry 0.06) at Ce. That isn't given as a value, since the f shell may be partly filled, and this calculation can't be relied on for which of its orbitals are filled.", "In 10²¹ V/m², Vzz comes out as −5.95 (asymmetry 0.02) at Pb. That isn't given as a value, since it changes much with the k-points.", "By Löwdin's projections, Cu's d orbitals hold 9.76 electrons, and dxy + dx²−y² − (dxz + dyz)/2 − dz² is −0.05, with z along the axis of Vzz. These counts move charge from anions to cations, so they compare only between sites with like neighbours, and to about 0.03 electron. A positive imbalance makes Vzz more positive, but uneven p orbitals, which aren't counted, often outweigh it.", "The remaining notes are on the crystal's structure and ground state.", "The crystal lies 45 meV per atom above another structure of this formula, one from OQMD in space group F-43m.", "The magnetic order is undecided, since the lowest states are too close to rank with confidence.", "Spin–orbit coupling takes the ground state's density of states at the Fermi level from 0.13 to 0.15 per eV per atom."]}, "run_times": {"this_property": ["r²SCAN single point with electric field gradients, 2 runs (12 atoms, spin-polarised): 1.9 min (300 k-points) and 2.6 min (648 k-points) on 16 vCPUs (AMD EPYC).", "r²SCAN single point (12 atoms, 378 k-points, spin-polarised): 5.7 min on 16 vCPUs (AMD EPYC).", "Together these used 2.7 vCPU-hours."]}}